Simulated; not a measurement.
{"formula": "Cs2LiErBr6", "space_group": "R-3m", "property": "refractive index and optical absorption", "method": {"name": "r²SCAN+rVV10 by independent particles, moved to HSE06's gap, without excitons, local fields, phonons or spin–orbit coupling", "program": "our DFT code", "known_error": "We have no test with 4f electrons held in the core, and in our tests on 54 other crystals with direct gaps over 1.2 eV, it missed the refractive index measured below the gap by 3% on average."}, "notes": ["The 4f electrons of Er are held in the core, so every transition from or to them is missing, and the real crystal can absorb light below these onsets.", "The onsets rest on HSE06's gap, which is too narrow in such halides, and leave out excitons, which lower a real edge and so take back part of that error. In our tests on five, that gap lay from 1.5 eV under the measured edge of absorption to 0.3 above it.", "The remaining notes are on the crystal's structure and ground state.", "Er is calculated as trivalent, with its 4f electrons held in the core, so their moment and levels are left out. Its PAW file is pslibrary's, regenerated with an added f projector that was set by agreement with VASP.", "The gap in r²SCAN+rVV10 is usually too narrow, but the 4f levels that are left out, above all Pr's and Tb's, can really lie inside a wide gap, and make the real one narrower still."], "structure": {"cell": {"a": 7.689, "c": 38.495}, "sites": [["Cs", "6c", 0, 0, 0.1259], ["Cs", "6c", 0, 0, 0.2911], ["Li", "3a", 0, 0, 0], ["Li", "3b", 0, 0, 0.5], ["Er", "6c", 0, 0, 0.4142], ["Br", "18h", 0.1645, 0.8355, 0.4577], ["Br", "18h", 0.1643, 0.8357, 0.0407]], "relaxed_in": "r²SCAN+rVV10", "starting_structure": "a calculated one from the Alexandria database"}, "values": {"refractive_index_at_long_wavelengths": 1.8, "electronic_permittivity": 3.24, "refractive_index_at_589_nm": 1.83, "refractive_index_at_589_nm_by_polarisation": {"across c": 1.83, "along c": 1.84}, "birefringence_at_long_wavelengths": 0.004, "birefringence_at_589_nm": 0.005, "abbe_number": 33, "onset_of_direct_absorption_at_1_per_μm_eV": 5.68, "onset_above_band_gap_eV": 0.22, "onset_of_direct_absorption_at_10_per_μm_eV": 5.83, "direct_absorption_at_589_nm_per_μm": 0, "efficiency_of_an_ideal_solar_cell_0.5_μm_thick_by_direct_absorption_percent": 0.0}, "ground_state": {"method": "r²SCAN+rVV10", "program": "our DFT code", "energy_above_hull_meV_per_atom": 0, "magnetic_order_without_4f_moments": "none"}, "notes_on_the_results": {"notes": ["Every transition is moved up by 0.72 eV, which makes the least direct gap 5.47 eV, as in HSE06. That is also its band gap.", "The transition across r²SCAN+rVV10's least direct gap, at Γ, is forbidden or nearly so: its Kane energy 2|p|²/m is under 0.01 eV. The first transition at that point whose mean Kane energy is 1 eV or more lies 0.31 eV higher.", "Up to 12 eV, the mean ε₂, smoothed by 0.1 eV, has peaks of 4.1 at 6.2 eV and 5.3 at 8.7 eV."]}, "run_times": {"this_property": ["Our DFT code, HSE06 single point with band energies (20 atoms, 16 k-points, bands at 2 k-points): 3.0 min on 16 vCPUs (Intel Xeon).", "Our DFT code, r²SCAN+rVV10 single point with independent-particle optics (20 atoms, 32 k-points, 197 bands, k·p interpolation between the k-points): 4.0 min on 4 vCPUs (Intel Xeon).", "Our DFT code, r²SCAN+rVV10 single point with independent-particle optics (20 atoms, 32 k-points, 1 k-point for the optics, 71 empty bands): 2.2 min on 4 vCPUs (Intel Xeon).", "Together these used 72 vCPU-minutes."]}}